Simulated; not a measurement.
{"formula": "Ca3Ti2O7", "space_group": "Cmc2_1", "property": "band gap", "method": {"name": "HSE06, without phonons or spin–orbit coupling, but for the values that name the coupling", "program": "dft", "known_error": "In our tests on 35 oxides of early transition metals to which it gave over 4 eV, HSE06's gap was always wider than the measured one, mostly an edge of absorption, by 1.0 eV on average."}, "notes": ["HSE06's band edges were sought on its k-mesh, at points where the ground state's bands lie at or near their edges, and where its own levels pointed to a narrower gap. So a place that symmetry doesn't fix is usually taken from those bands, and is only rough.", "Coordinates of k are in the reciprocal axes of the conventional cell."], "structure": {"cell": {"a": 19.387, "b": 5.406, "c": 5.451}, "sites": [["Ca", "4a", 0, 0.2463, 0], ["Ca", "8b", 0.1876, 0.2415, 0.076], ["Ti", "8b", 0.0996, 0.2499, 0.5438], ["O", "4a", 0, 0.3214, 0.5517], ["O", "8b", 0.0843, 0.0388, 0.2446], ["O", "8b", 0.1121, 0.4601, 0.8241], ["O", "8b", 0.1976, 0.1862, 0.5164]], "relaxed_in": "r²SCAN", "starting_structure": "a calculated one from the Materials Project"}, "values": {"band_gap_eV": 4.06, "gap_type": "indirect", "valence_top_at": "near k = (0.89, 0.44, 0.33)", "conduction_bottom_at": "zone-boundary point k = (1, 0, 0)", "least_direct_gap_eV": 4.11, "least_direct_gap_at": "near k = (0.33, 0, 0)", "band_gap_with_spin_orbit_eV": 4.06}, "measured": ["Measured: band gap 3.94 eV (single crystal, 300 K, optical absorption)."], "ground_state": {"method": "r²SCAN", "program": "dft", "energy_above_hull_meV_per_atom": 11, "band_gap_eV": 2.9, "magnetic_order": "none"}, "notes_on_the_results": {"notes": ["Spin–orbit coupling doesn't change the gap in r²SCAN on this structure, and so is taken not to change HSE06's."]}, "run_times": {"this_property": ["HSE06 single point with band energies (24 atoms, 36 k-points, bands at 3 k-points): 2.0 min on 16 vCPUs (Intel Xeon).", "r²SCAN+SOC single point with band energies (24 atoms, 36 k-points, with a search for the band edges): 15 min on 16 vCPUs (AMD EPYC).", "Together these used 4.5 vCPU-hours.", "Of these, the runs added for a study of the band edges with spin–orbit coupling used 4.0 vCPU-hours."]}}